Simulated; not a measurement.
{"formula": "Zr2Te3", "space_group": "C2/m", "property": "optical response and colour of a metal", "method": {"name": "r²SCAN+rVV10", "program": "dft", "known_error": "In our tests on 21 metals, its reflectance near 633 nm missed the measured one by 4 percentage points in the median, but by 19 to 28 in copper, TiN and AuAl₂, and in an earlier test by 38 in VN."}, "notes": ["The spectrum is that of independent particles, without local fields or spin–orbit coupling. The free electrons' damping isn't calculated, but taken as 0.1 eV. The transitions between bands are smeared by 0.1 eV, and their lifetimes, which would smooth peaks and dips, are left out.", "A reflectance is a flat surface's at normal incidence, and the colour is that of its mirror reflection in daylight. They and ε are means over polarisations. The film is free-standing and has that mean ε, and the sunlight is AM1.5G. The sphere is far smaller than the wavelength, and a value for a range is a mean over photon energy. The dip is the lowest clear local minimum from 390 to 750 nm, and its place is only rough.", "The lowest plasmon is taken as the first energy at which ε₁ rises through zero with an ε₂ under 2, or under 5 if that zero is sharp. The strongest peak of energy loss can lie far higher. Over 8 eV ε₁ often grazes zero, so the plasmon can be many eV wide, and another zero could have counted. Its energy hasn't been tested against measurement."], "values": {"unscreened_plasma_energy_of_free_electrons_eV": 3.35, "least_unscreened_plasma_energy_over_polarisations_eV": 2.68, "polarisation_of_plasmon_and_onset": "in the direction in which the crystal conducts best", "lowest_plasmon_eV": 17.29, "interband_onset_eV": null, "reflectance_percent": {"450 nm": 29, "550 nm": 31, "633 nm": 37, "650 nm": 38}, "permittivity_at_633_nm": {"ε1": 1.9, "ε2": 8.5}, "dip_in_reflectance": {"wavelength_nm": 480, "reflectance_percent": 27}, "interband_ε2": {"0.5 eV": 26, "0.75 eV": 28, "1 eV": 18, "1.25 eV": 9.8, "1.5 eV": 8.6, "2 eV": 7.8, "3 eV": 7.8, "5 eV": 9.6}, "colour_CIELAB": {"L*": 62, "a*": 5, "b*": 3, "C*": 6}, "sunlight_absorbed_by_an_opaque_piece_percent": 57, "daylight_through_a_10_nm_film_percent": 51, "width_of_hyperbolic_range_eV": 0.0, "absorption_of_a_small_sphere_in_water_um2_per_um3": {"400 to 700 nm": 16, "700 to 1350 nm": 11}, "mean_interband_ε2_from_800_to_2500_nm": 18}, "structure": {"cell": {"a": 6.95, "b": 12.019, "c": 7.127, "beta": 109.07}, "sites": [["Zr", "2a", 0, 0, 0], ["Zr", "2d", 0, 0.5, 0.5], ["Zr", "4g", 0, 0.334, 0], ["Te", "4i", 0.2344, 0, 0.7376], ["Te", "8j", 0.2493, 0.1722, 0.2649]], "relaxed_in": "r²SCAN+rVV10", "starting_structure": "a calculated one from the Open Quantum Materials Database"}, "ground_state": {"method": "r²SCAN+rVV10", "program": "dft", "energy_above_hull_meV_per_atom": 45, "magnetic_order": "none"}, "notes_on_the_results": {"notes": ["The free electrons' plasma energy is 3.35 eV (3.7 along b, 3.5 nearly perpendicular to the bc plane and 2.7 at 8° from c). The plasmon is given for light polarised in the direction in which the crystal conducts best. That polarisation's ε₁ first rises through zero at 1.47 eV, but with an ε₂ of 9.1 that is too damped to count as a plasmon. The lowest zero that is sharp, or has little loss, is the plasmon at 17.29 eV.", "Up to 8 eV, the mean ε₂ of the transitions between bands has a local peak of 10 at 3.9 eV. For light polarised in the direction in which the crystal conducts best, the ε₂ of the transitions between bands is already over 1 at 0.3 eV, the lowest energy that is looked at, so no onset is given. A clear window, in which it stays under 1 just above the plasmon, is looked for only where the plasmon lies under 5 eV.", "At 633 nm, by axis, ε is −0.13 + 10i along b, 0.46 + 8.3i at 7° from a and 5.5 + 7.0i nearly perpendicular to the ab plane. Depending on the polarisation, the reflectance runs from 30 to 43%, a contrast of 13 points.", "Between 0.5 and 5 eV, a small sphere of it in water absorbs with its most prominent peak at 2.06 eV, where its cross-section for each volume is 18 μm² per μm³ and ε is 0.19 + 8.1i for the polarisation that absorbs most. By 5 eV that cross-section has risen further, to 45. The sphere's plasmon needs ε₁ near −3.5 and a small ε₂.", "From 5.43 eV to 6.22 eV, ε₁ is negative for one polarisation and positive for another, and that is the widest of several such stretches. But to count as hyperbolic it has to be larger in size than ε₂ in both, and no such range is 0.05 eV wide. Within that stretch it comes nearest at 6.00 eV, where ε is −1.3 + 8.6i at 23° from a and 0.66 + 7.8i at 42° from c.", "The remaining notes are on the crystal's structure and ground state.", "Another structure of this formula, one from the Materials Project in space group R-3, lies 43 meV per atom below the crystal."]}, "run_times": {"this_property": ["r²SCAN+rVV10 single point with independent-particle optics (10 atoms, 240 k-points, 170 bands, k·p interpolation between the k-points): 78 s on 16 vCPUs (AMD EPYC)."]}}